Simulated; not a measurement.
{"formula": "K2SnF6", "space_group": "P4_2/mnm", "property": "relaxed structure and formation energy", "method": {"name": "r²SCAN", "program": "dft", "known_error": "On oxides and halides in our tests, it missed measured formation enthalpies by 0.07 eV per atom and volumes by 1% on average. Its competing phases and elements may have used any of our builds. Put on one zero, their energies agreed within 0.13 meV per atom in nine of ten, but about one magnetic run in fifty ended in another state."}, "notes": ["A learned potential took the relaxation's first steps, and DFT finished it. No distortion of lower symmetry was looked for, except any that an order of spins or orbitals brings, so the crystal may be unstable against one.", "The values with spin–orbit coupling rest on a further run, with no atom moved. All the others leave it out.", "The hull is built from a list of measured and predicted phases of these elements, in the same method. Most of those were relaxed by a learned potential and then loosely by DFT, which in a few left the potential's cell as it was.", "A label such as F1 counts that element's sites, in the structure's order.", "The formation energy is relative to bcc K, grey Sn and F₂ molecules.", "The gap of a halide in r²SCAN is typically 25 to 35% too narrow, by our tests."], "values": {"formation_energy_eV_per_atom": -2.972, "energy_above_hull_meV_per_atom": 17, "cohesive_energy_eV_per_atom": 4.11, "band_gap_eV": 6.43, "gap_is_direct": true, "least_direct_gap_eV": 6.43, "density_g_per_cm3": 3.02, "volume_Å3_per_atom": 19.01, "magnetic_order": "none", "formation_energy_with_spin_orbit_eV_per_atom": -2.969, "band_gap_with_spin_orbit_eV": 6.43, "least_direct_gap_with_spin_orbit_eV": 6.43, "dimensions_of_bonding": 3, "is_polar": false, "nearest_neighbours_Å": {"Sn–F": 1.98, "K–F": 2.58}, "neighbours": {"K": "6 F (2 at 2.58, 2 at 2.66 and 2 at 2.70 Å)", "Sn": "6 F at 1.98 Å [SnF₆ octahedron, angles 86 to 94°]", "F1": "1 Sn at 1.98 Å and 2 K at 2.66 Å", "F2": "1 Sn at 1.98 Å and 2 K at 2.58 and 2.70 Å"}, "shortest_distances_of_other_pairs_Å": {"K–K": 3.65, "K–Sn": 3.78}, "lowest_mixture_of_other_formulas": [{"formula": "K3SnF7", "space_group": "P4/mbm", "share_of_atoms": 0.611, "formation_energy_eV_per_atom": -2.948, "structure_is_by_analogy": true}, {"formula": "KSnF5", "space_group": "P-1", "share_of_atoms": 0.389, "formation_energy_eV_per_atom": -2.879, "structure_is_from": "our own calculations"}], "energy_above_that_mixture_meV_per_atom": -51}, "structure": {"cell": {"a": 5.526, "c": 11.208}, "sites": [["K", "4e", 0, 0, 0.3371], ["Sn", "2a", 0, 0, 0], ["F", "4f", 0.2529, 0.2529, 0], ["F", "8j", 0.3268, 0.3268, 0.3713]], "relaxed_in": "r²SCAN", "before_relaxation": {"source": "a guess, made by putting other elements into another crystal's structure, and relaxing or resizing it with learned potentials", "space_group": "P4_2/mnm", "cell": {"a": 5.527, "c": 11.185}, "sites": [["K", "4e", 0, 0, 0.3356], ["Sn", "2a", 0, 0, 0], ["F", "4f", 0.2532, 0.2532, 0], ["F", "8j", 0.3263, 0.3263, 0.3708]]}}, "notes_on_the_results": {"notes": ["The crystal lies 17 meV per atom above another structure of this formula, one from the Materials Project in space group P-3m1. That structure has a formation energy of −2.989 eV per atom and 15.3 Å³ per atom, and is listed with 9 atoms in its primitive cell. On its own mesh of k-points, that structure's gap is 6.4 eV in r²SCAN.", "The relaxed crystal is itself among the listed phases, one built by analogy with a form of Na₂SnF₆.", "No moments survive from a start with parallel spins.", "The band gap is direct, at Γ."]}, "run_times": {"relaxation_and_ground_state": ["The learned potential PET-MAD, first guess at the structure, which DFT may not use (18 atoms): 18 s on 4 vCPUs (AMD EPYC).", "r²SCAN single point, 3 runs (18 atoms): from 12 s (16 k-points) to 34 s (128 k-points) on 4 vCPUs (Intel Xeon), summing to 64 s.", "r²SCAN relaxation (18 atoms, 32 k-points, 5 steps): 29 s on 4 vCPUs (Intel Xeon).", "r²SCAN single point with band energies, 2 runs (18 atoms, 32 k-points): 17 s (bands at 3 k-points) and 32 s (bands at 26 k-points) on 4 vCPUs (Intel Xeon).", "r²SCAN+SOC single point with band energies (18 atoms, 16 k-points, bands at 9 k-points): 9 s on 16 vCPUs (Intel Xeon).", "Together these used 13 vCPU-minutes."]}}